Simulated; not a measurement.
{"formula": "VCr2Pt9", "space_group": "P4/mmm", "property": "relaxed structure and formation energy", "method": {"name": "r²SCAN", "program": "our DFT code", "known_error": "On magnetic metals in our tests, it missed measured formation enthalpies by 0.08 eV per atom and volumes by 2% on average. Its competing phases and elements may have used any of our builds. Put on one zero, their energies agreed within 0.13 meV per atom in nine of ten, but about one magnetic run in fifty ended in another state."}, "notes": ["A learned potential took the relaxation's first steps, and DFT finished it. No distortion of lower symmetry was looked for, except any that an order of spins or orbitals brings, so the crystal may be unstable against one.", "The values with spin–orbit coupling rest on a further run, with no atom moved and the spins started along c. All the others leave it out. In our tests on six compounds, our DFT code and VASP differed by 0.01 eV per atom on average in the coupling's effect on the formation energy.", "The hull is built from a list of measured and predicted phases of these elements, in the same method. Most of those were relaxed by a learned potential and then loosely by DFT, which in a few left the potential's cell as it was.", "In our tests the cohesive energies of 22 transition metals missed by 0.4 eV per atom on average, and a compound carries its elements' errors in proportion.", "The states at the Fermi level are averaged over about 0.1 eV.", "A label such as Pt1 counts that element's sites, in the structure's order.", "The formation energy is relative to bcc V, antiferromagnetic bcc Cr and fcc Pt.", "Our list of phases has no other structure of this formula, so none was compared.", "r²SCAN puts the magnetic metals Cr, Fe and Co too low in energy beside many of their compounds, so one that has been made can seem unstable, most of all where that element is among its competing phases. In our tests, the formation energies of CoSb, Co₂P, Zr₂Co, HfCo₂, FeGe, FeSi and Cr₃Si lay about 0.1 to 0.2 eV per atom above measured ones, but those of Pt's alloys with Cr or Fe (CrPt₃, FePt, FePt₃ and Fe₃Pt) lay about as far below.", "r²SCAN can give a metal moments that are too large, or that the real one lacks, and can choose the wrong order."], "structure": {"cell": {"a": 3.893, "c": 11.703}, "sites": [["V", "1a", 0, 0, 0], ["Cr", "2g", 0, 0, 0.336], ["Pt", "1c", 0.5, 0.5, 0], ["Pt", "2e", 0, 0.5, 0.5], ["Pt", "2h", 0.5, 0.5, 0.3318], ["Pt", "4i", 0, 0.5, 0.164]], "relaxed_in": "r²SCAN", "before_relaxation": {"source": "a calculated one from the Alexandria database", "space_group": "P4/mmm", "cell": {"a": 3.918, "c": 11.763}, "sites": [["V", "1a", 0, 0, 0], ["Cr", "2g", 0, 0, 0.3359], ["Pt", "1c", 0.5, 0.5, 0], ["Pt", "2e", 0, 0.5, 0.5], ["Pt", "2h", 0.5, 0.5, 0.3319], ["Pt", "4i", 0, 0.5, 0.1639]]}}, "values": {"formation_energy_eV_per_atom": -0.407, "energy_above_hull_meV_per_atom": 2, "cohesive_energy_eV_per_atom": 5.64, "band_gap_eV": 0.0, "states_at_fermi_level_per_eV_per_atom": 1.18, "unenhanced_sommerfeld_coefficient_mJ_per_K2_per_mol_of_atoms": 2.79, "density_g_per_cm3": 17.88, "volume_Å3_per_atom": 14.78, "magnetic_order": "ferromagnetic", "kind_of_order_is_decided_in_this_method": true, "net_moment_μB_per_formula_unit": 7.09, "formation_energy_with_spin_orbit_eV_per_atom": -0.394, "band_gap_with_spin_orbit_eV": 0.0, "states_at_fermi_level_with_spin_orbit_per_eV_per_atom": 1.15, "dimensions_of_bonding": 3, "is_polar": false, "nearest_neighbours_Å": {"Cr–Pt": 2.73, "Pt–Pt": 2.73, "V–Pt": 2.73}, "neighbours": {"V": "12 Pt (8 at 2.73 and 4 at 2.75 Å) [cuboctahedron]", "Cr": "12 Pt (4 at 2.73, 4 at 2.75 and 4 at 2.80 Å) [cuboctahedron]", "Pt1": "8 Pt at 2.73 Å and 4 V at 2.75 Å [cuboctahedron]", "Pt2": "4 Cr at 2.73 Å and 8 Pt (4 at 2.75 and 4 at 2.77 Å) [cuboctahedron]", "Pt3": "4 Cr at 2.75 Å and 8 Pt (4 at 2.76 and 4 at 2.77 Å) [cuboctahedron]", "Pt4": "2 V at 2.73 Å, 8 Pt (2 at 2.73, 4 at 2.75 and 2 at 2.76 Å) and 2 Cr at 2.80 Å [cuboctahedron]"}, "shortest_distances_of_other_pairs_Å": {"Cr–Cr": 3.84, "V–V": 3.89, "V–Cr": 3.93}, "lowest_mixture_of_other_formulas": [{"formula": "VCrPt6", "space_group": "P4/mmm", "share_of_atoms": 0.667, "formation_energy_eV_per_atom": -0.446, "structure_is_from": "Alexandria"}, {"formula": "CrPt3", "space_group": "Pm-3m", "share_of_atoms": 0.333, "formation_energy_eV_per_atom": -0.334, "structure_is_from": "the Materials Project"}], "energy_above_that_mixture_meV_per_atom": 2}, "notes_on_the_results": {"notes": ["The relaxed crystal is itself among the listed phases, one from Alexandria."]}, "run_times": {"relaxation_and_ground_state": ["The learned potential PET-OMat, first guess at the structure, which DFT may not use (12 atoms): 7 s on 4 vCPUs (AMD EPYC).", "Our DFT code, r²SCAN single point, 5 runs (12 atoms, spin-polarised): from 14 s (50 k-points) to 35 s (256 k-points, light settings) on 4 vCPUs (AMD EPYC), summing to 2.1 min.", "Our DFT code, r²SCAN single point, 15 runs (spin-polarised): from 17 s (24 atoms, 128 k-points, light settings) to 2.2 min (48 atoms, 162 k-points) on 16 vCPUs, summing to 8.3 min.", "Our DFT code, r²SCAN relaxation, 4 runs (spin-polarised): from 15 s (12 atoms, 200 k-points, 4 steps) to 2.8 min (48 atoms, 162 k-points, 5 steps) on 16 vCPUs (AMD EPYC), summing to 5.1 min.", "Our DFT code, r²SCAN single point with band energies (12 atoms, 648 k-points, bands at 126 k-points, spin-polarised): 28 s on 16 vCPUs (AMD EPYC).", "Our DFT code, r²SCAN single point with density of states (12 atoms, 128 k-points, 1,024-point k-mesh for the density of states, spin-polarised): 20 s on 16 vCPUs (AMD EPYC).", "Our DFT code, r²SCAN+SOC single point with density of states (12 atoms, 128 k-points, 1,024-point k-mesh for the density of states): 45 s on 16 vCPUs (AMD EPYC).", "Together these used 4.1 vCPU-hours."]}}